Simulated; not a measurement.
{"formula": "FePd3", "space_group": "Pm-3m", "property": "barrier to an atom's migration", "of": {"atom": "Pd", "mechanism": "interstitial", "path": "the easiest"}, "method": {"name": "a search for hops in the learned potential PET-OMat, which gave no path to be calculated in r²SCAN", "program": "UPET 0.3.1 and ASE 3.30", "known_error": "For self-interstitials in our tests, plain r²SCAN was within 0.06 eV of the measured barrier in four pure metals, and 0.8 eV above it in platinum."}, "notes": ["The search ran in the learned potential PET-OMat, in a supercell of 64 atoms that repeats every 10.9 Å, with the crystal's lattice held. The interstitial and its saddles were then relaxed again in a cell of 256 atoms (15.4 Å), whose energies are given.", "Within one search, any second potential only recalculates the energies, with no atom moved, and its figures aren't given here.", "The remaining notes are on the crystal's structure and ground state.", "r²SCAN puts the magnetic metals Cr, Fe and Co too low in energy beside many of their compounds, so one that has been made can seem unstable, most of all where that element is among its competing phases.", "r²SCAN can give a metal moments that are too large, or that the real one lacks, and can choose the wrong order."], "caution": "Some of these results are doubtful; see the notes after them.", "structure": {"cell": {"a": 3.861}, "sites": [["Fe", "1a", 0, 0, 0], ["Pd", "3c", 0, 0.5, 0.5]], "relaxed_in": "r²SCAN", "starting_structure": "a calculated one from the Materials Project"}, "values": {"barrier_eV": null}, "ground_state": {"method": "r²SCAN", "program": "dft", "energy_above_hull_meV_per_atom": 2, "magnetic_order": "ferromagnetic"}, "notes_on_the_results": {"notes": ["No barrier is given, since in the learned potential PET-OMat the extra Pd takes a site of Fe and pushes that atom out, which would then move on in its place.", "The interstitial can rest in several forms. Form A is at (0.00, 0.00, 0.00), with 1 Fe at 2.53 Å and 12 Pd at 2.77 to 2.87 Å (1 atom of Fe has moved 2.6 Å). Form B, which is 0.58 eV higher, is a pair of Pd atoms 2.32 Å apart that share one Pd site.", "Energies are counted from the interstitial's lowest form. The interstitial's lowest hops are one from form B to form B, in which 3 atoms move together, by 1.16, 1.16 and 1.08 Å, with its saddle at 0.71 eV (1.35 in the smaller cell); one from form B to form B, in which the interstitial only turns in place, 2 atoms moving by 1.65 and 1.64 Å, at 0.77 eV (1.99 in the smaller cell); one from form B to form B, in which 4 atoms move together, by 2.07, 2.07, 1.16 and 1.16 Å, at 0.94 eV (2.00 in the smaller cell). Of 9 candidate hops, 6 were followed to a saddle, and 3 of those proved to be several hops in a row.", "As the potential relaxes them, without DFT, the hops that it followed to a saddle cross the crystal in the ab plane at 0.71 eV, which fails a check and may be far off. That figure doesn't count as a value. Every barrier, place, length and energy here, but the perfect crystal's, comes from structures that the learned potential relaxed and DFT didn't."]}, "run_times": {"this_property": ["The learned potential PET-OMat, relaxations and nudged elastic bands for an interstitial's hops, then single points of the smaller cell in MACE-MPA-0 (65 atoms, at least 6 paths, minima and saddles relaxed again with 257 atoms): 41 min on 16 vCPUs (AMD EPYC)."]}}